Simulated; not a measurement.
{"title": "A matched pair for the selective deposition of Ru: Ru(EtCp)₂, with SiMe₃(NMe₂) as the inhibitor, on H-terminated Ge and on SiOCH", "precursor": "Ru(EtCp)₂ [bis(ethylcyclopentadienyl)ruthenium]", "inhibitor": "SiMe₃(NMe₂) [(dimethylamino)trimethylsilane]", "co-reactant": "H₂ [hydrogen]", "series": ["Selective deposition: Ru(EtCp)₂ [bis(ethylcyclopentadienyl)ruthenium], after SiMe₃(NMe₂) [(dimethylamino)trimethylsilane], on two surfaces. The first is each member in turn, and the second is methylated amorphous SiO₂ (a model of SiOCH), with 2.8 Si–CH₃ and 1.4 OH per nm²"], "method": "Plane-wave PAW DFT, on periodic slabs. Learned potentials quenched any glass and proposed the poses and paths, and r²SCAN+rVV10 refined the lowest, so it gives the structures, bond lengths and charges. The other functionals' energies are single points on those structures, with hybrids only where the slab has a gap. A lower pose or path may exist, and only a few sorts of first reaction were searched. On a layer those were up to three sorts at what is left of the surface, and one attack on the inhibitor.", "known_errors": "Such calculations failed our test of whether they predict a measured selectivity. A kinetic rule, which we fixed beforehand, turned their energies into a call of growth on one surface, on the other, or with no selectivity. It was right for 22 of 50 published cases (44%), where always saying “no selectivity” is right for 25. Of the 25 selective cases it got 6 and had 3 backwards, and it called 9 of the other 25 selective. Where all the functionals agreed it was right for 19 of 38. On 24 further cases it got 11, as does that same guess. This tests the slabs, the energies and that rule together, and says nothing of any one energy's accuracy. The simpler comparisons of rates that are given here weren't tested themselves, and neither they nor the methods' agreement should be read as a forecast of whether or where a film grows. Each surface is one small, ideal patch, which is taken to stay as it is. A rate is that of the most reactive site that was found, however scarce, so a face with few such sites can seem as reactive as one with many. Steps, grain boundaries, dirt, later reactions, the precursor's decomposition in the gas and the growth of nuclei are left out, so a ratio of first steps' rates isn't a film's selectivity. This method's transition states missed our check against measurements: r²SCAN+rVV10 put 18 of 19, mostly of small molecules on silicon and metals, lower against the gas than experiments do, and was off by 0.38 eV on average (76% of their mean size, or 3.7 decades in a rate at 250 °C), and rev-vdW-DF2 by 0.30 eV (59%). A second check judged r²SCAN+rVV10's mean errors by pass marks that we fixed beforehand. Its measurements are mostly of small molecules, and its desorptions mostly of weakly bound ones, near 200 K. The 55 free-energy barriers to desorption from metals were 22% off, mostly too high, which passes, but is no better than guessing one value for all (rev-vdW-DF2 was 30% off, mostly too low, and misses). Without Au and Ag r²SCAN+rVV10's error is 32%, which would miss. The 31 on bare oxides and graphite were 18% off, which passes (rev-vdW-DF2 was 29% off, and misses). The 20 prefactors of desorption were 1.5 decades off, mostly too high, which only just passes, but is no better than guessing one value for all. The 16 free-energy barriers to a first reaction on metals were 26% off, mostly too low, which misses (rev-vdW-DF2 was 26% off, mostly too low, and misses). The 14 free-energy barriers to a layer's decomposition on metals were 51% off, mostly too high, which misses, and is no better than guessing one value for all (rev-vdW-DF2 was 50% off, and misses). The worst was four times too high, in a perfect layer that left its fragments no free site, and 3 more layers gave no value. The 10 chances that a precursor reacts at a collision were 4.2 decades off, too high in 8, which misses, and is no better than guessing one value for all (rev-vdW-DF2 was 4.0 decades off, too high in 8, and misses). About half of those references are our estimates from the dose that saturates a face, whereas the calculation is for its best site. The 12 chances that H₂ or CH₄ reacts at a collision with a metal were 1.6 decades off, too high in 12, which passes (rev-vdW-DF2 was 1.0 decades off, too high in 10, and passes). The 43 full layers' densities were 27% off, which misses. On metals the outcome was right for 42 of 43 molecules that react on heating, and 18 of 27 that leave whole, which misses. Another 5 of its slowest cases hadn't ended. No rate was checked for a precursor of Mo, Ru or Hf, on a native oxide, or for any precursor on a layer. Our H-terminated Ge(100) is taken to keep all its H, but a dimer's loss of H₂ costs only 1.3 eV on average in r²SCAN+rVV10. So a hot face has some bare dimers, whose reactions are left out, and can outweigh those that are given. The SiOCH slab may not be in its lowest form. ", "definitions": "Energies are electronic ones, in eV, with no zero-point term. A binding energy, a top and a reaction energy count from the surface and the molecule apart, and are negative where they lie lower. A reaction's top is its highest saddle, or what stands in for one, and its products may lie higher still. Its barrier is that top above the whole molecule's bound state, as it's given. No barrier was searched between that state and the gas or a path's start, so the desorption barrier is taken as the binding's size. A reaction's values are those of the site where its path was followed, and its product may lie lower at another. A table of the fastest reaction's rates takes each method's own fastest at each temperature. But on a layer each reaction's way in from the gas was followed too, and gives the top where it's the harder step. A layer's loss counts from the intact layer, with any co-reactant apart. It's that of one of the better-held molecules, so a weaker one may go sooner, and the last ones later. A method that has no value for it is given r²SCAN+rVV10's in the fates. Those and the uptakes are a freshly dosed layer's, before any co-reactant. A star marks what is bound to the surface, and ·H a molecule or ligand that has taken up a hydrogen.", "rates": {"about": "Rates are by transition-state theory, from each named method's energies on r²SCAN+rVV10's structures, with a value for each temperature. The spread is the range of the methods' logarithms. rev-vdW-DF2 and optB88-vdW are close kin, so their agreement shows little. Gases are ideal, with their translation, rigid rotation, symmetry number and spin. Calculated vibrations are r²SCAN+rVV10's harmonic ones, of the whole molecule and of the surface's light atoms that it engages. A small imaginary one counts as real, and any under 50 cm⁻¹ is raised to that. Estimated vibrations come from a rule of ours, which turns a gas's rigid motions into soft vibrations and is fitted to calculated ones, so their prefactors are only typical ones. On 919 calculated states, most of them outside that fit, it misses the free energy's thermal part by 12% on average (about 13-fold in a rate at 280 °C), and by far more with bulky ligands, so it's shifted to match a like calculated state where there is one. For a bulky precursor that is bonded or reacting on an insulator's layer, that shift instead comes from fits of ours to how tightly its structure is held, made on about 4,000 calculated states. With each face left out in turn, they miss those states' thermal part by 5% on average (about threefold in a rate at 250 °C). They're less sure in the most crowded states, and at a top that is no saddle. Every site is taken to cover 0.2 nm², to match the calculated one, to ignore its neighbours and to trap each molecule that strikes it while it's empty. Desorption follows from that by detailed balance. “At once” marks a constant over kT/h, about 10¹³ s⁻¹, where this theory fails and no spread is given. A reaction's rate is how fast an unreacted site is converted for good, if that were its only reaction. A product can fall back until its by-product leaves, or until a further step uses it up, which is assumed to take a second. Only the time that a site spends unreacted is counted, so a rate can exceed that step's. A layer's group that leaves as a molecule counts as lost only once it's in the gas. The rate includes the wait for a molecule, so it can't exceed the collisions, and methods that all reach that limit may still differ on the barrier. Tunnelling, other conformers and a weakly bound molecule's free gliding are left out, so the spread isn't the whole error. These are single steps on an ideal face, and not rates of growth.", "celsius": [150, 250, 350], "pressures_Pa": {"precursor": 10, "inhibitor": 100, "co-reactant": 100}}, "surfaces": {"H-terminated Ge": {"is": "Ge(100)-(2×1), with one H on each dimer atom", "slab's_band_edges_from_the_vacuum_eV": {"r²SCAN+rVV10": {"highest_filled": -4.93, "lowest_empty": -3.54}, "HSE06-D3(BJ)": {"highest_filled": -5.11, "lowest_empty": -3.32}}}, "SiOCH": {"is": "methylated amorphous SiO₂ (a model of SiOCH), with 2.8 Si–CH₃ and 1.4 OH per nm²", "note": "This is one patch of 1.5 nm² of one glass, whose sites differ from each other and from other patches'. It has strained small rings, and hollows about 5 Å deep. Its methyls are all on top, where a real low-k film also has them inside, and often pores.", "slab's_band_edges_from_the_vacuum_eV": {"r²SCAN+rVV10": {"highest_filled": -7.73, "lowest_empty": -1.43}, "HSE06-D3(BJ)": {"highest_filled": -8.57, "lowest_empty": -1.24}}}}, "precursor_on_the_clean_surfaces": {"H-terminated Ge": {"cell": "1.28 nm², 80 atoms before the gas, 2×2 k-points and 510 eV", "whole_molecule": {"held_by": "no bond or hydrogen bond, going by distances", "shortest_distances_Å": {"its Ru to the face's H": 3.03}, "binding_energy_eV": {"r²SCAN+rVV10": -0.66, "rev-vdW-DF2": -0.61, "optB88-vdW": -0.86, "HSE06-D3(BJ)": -0.85, "ωB97M-V": -0.8, "spread": "0.25 eV (38%)"}, "vibrations": "calculated", "desorption": {"log10_prefactor_per_second_at_250_C": 17.3, "log10_rate_constant_per_second": {"r²SCAN+rVV10": [10.6, 11.9, 12.8], "rev-vdW-DF2": [11.2, 12.4, "at once"], "optB88-vdW": [8.3, 10.0, 11.2], "HSE06-D3(BJ)": [8.3, 10.1, 11.2], "ωB97M-V": [8.9, 10.5, 11.6], "spread": [2.9, 2.4, null]}}}, "fastest_reaction_by_r²SCAN+rVV10_at_250_C": {"equation": "Ge–H* + Ru(EtCp)₂ → Ge–Ru(EtCp)* + EtCpH (one of its paths)", "doubts": ["Its rate, and any one energy for its whole equation, let the by-product leave as the product takes its settled form, which has more bonds to the face. No barrier to that was searched for, so the rate is an upper limit."], "sort": "exchange of its EtCp with the face's Ge–H", "lengths_at_its_top_Å": {"Ge–H, parting": 2.69, "H–C, forming": 1.48, "Ru–Ge, forming": 2.43}, "barrier_eV": {"r²SCAN+rVV10": 1.67, "rev-vdW-DF2": 1.56, "optB88-vdW": 1.53, "HSE06-D3(BJ)": 1.87, "spread": "0.34 eV (20%)"}, "top_eV": {"r²SCAN+rVV10": 1.02, "rev-vdW-DF2": 0.95, "optB88-vdW": 0.67, "HSE06-D3(BJ)": 1.01, "spread": "0.35 eV (34%)"}, "reaction_energy_with_the_by_product_in_the_gas_eV": {"r²SCAN+rVV10": 1.33, "rev-vdW-DF2": 1.22, "optB88-vdW": 1.05, "HSE06-D3(BJ)": 1.34, "spread": "0.29 eV (22%)"}, "vibrations": "calculated", "log10_prefactor_per_second_at_250_C": 13.7}, "log10_rate_of_the_fastest_reaction_per_site_per_second": {"r²SCAN+rVV10": [-12.6, -10.0, -8.3], "rev-vdW-DF2": [-11.7, -9.4, -7.8], "optB88-vdW": [-8.8, -6.8, -5.5], "HSE06-D3(BJ)": [-12.6, -10.0, -8.3], "spread": [3.8, 3.2, 2.8]}, "other_reactions": [{"equation": "Ge–H* + Ru(EtCp)₂ → Ge–Ru(EtCp)* + EtCpH (one of its paths)", "doubts": ["Its rate, and any one energy for its whole equation, let the by-product leave as the product takes its settled form, which has more bonds to the face. No barrier to that was searched for, so the rate is an upper limit."], "r²SCAN+rVV10": {"reaction_energy_with_the_by_product_in_the_gas_eV": 1.49}, "notes_on_the_results": {"doubts": ["A path with a saddle 0.11 eV lower was passed over, for its poorer product or its other stages."]}}, {"equation": "Ru(EtCp)₂ → Ru(EtCp)* + EtCp*, with further changes of bonds", "doubts": ["Some of these results are doubtful; see the notes after them."], "r²SCAN+rVV10": {"top_eV": 2.54, "reaction_energy_eV": 0.37}, "notes_on_the_results": {"doubts": ["Another proposed path, which might be lower, came to nothing in DFT.", "Bonds other than its own changed too, and the energies include that.", "Its reaction energy is that of a lower form of the product, to which no way was calculated."]}}]}, "SiOCH": {"cell": "1.45 nm², 109 atoms before the gas, 1×1 k-points and 540 eV", "whole_molecule": {"held_by": "no bond or hydrogen bond, going by distances", "shortest_distances_Å": {"its C to the face's H": 2.1}, "bader_charge_of_the_bound_molecule_e": 0.03, "binding_energy_eV": {"r²SCAN+rVV10": -0.84, "rev-vdW-DF2": -0.77, "optB88-vdW": -1.1, "HSE06-D3(BJ)": -0.97, "ωB97M-V": -0.9, "spread": "0.33 eV (39%)"}, "vibrations": "calculated", "desorption": {"log10_prefactor_per_second_at_250_C": 17.3, "log10_rate_constant_per_second": {"r²SCAN+rVV10": [8.6, 10.3, 11.4], "rev-vdW-DF2": [9.3, 10.9, 11.9], "optB88-vdW": [5.5, 7.8, 9.3], "HSE06-D3(BJ)": [7.0, 9.0, 10.3], "ωB97M-V": [7.8, 9.6, 10.8], "spread": [3.8, 3.1, 2.6]}}}, "fastest_reaction_by_r²SCAN+rVV10_at_250_C": {"equation": "O–H* + Ru(EtCp)₂ → O–Ru(EtCp)* + EtCpH", "doubts": ["Some of these results are doubtful; see the notes after them."], "sort": "exchange of its EtCp with the face's O–H", "lengths_at_its_top_Å": {"O–H, parting": 1.24, "H–C, forming": 1.35, "Ru–O, forming": 2.17}, "barrier_eV": {"r²SCAN+rVV10": 2.02, "rev-vdW-DF2": 1.98, "optB88-vdW": 1.91, "HSE06-D3(BJ)": 2.21, "ωB97M-V": 2.35, "spread": "0.44 eV (22%)"}, "top_eV": {"r²SCAN+rVV10": 1.18, "rev-vdW-DF2": 1.2, "optB88-vdW": 0.81, "HSE06-D3(BJ)": 1.24, "ωB97M-V": 1.44, "spread": "0.63 eV (53%)"}, "reaction_energy_with_the_by_product_in_the_gas_eV": {"r²SCAN+rVV10": 1.98, "rev-vdW-DF2": 1.89, "optB88-vdW": 1.57, "HSE06-D3(BJ)": 1.96, "ωB97M-V": 2.02, "spread": "0.45 eV (23%)"}, "desorption_barrier_of_the_by_product_eV": {"r²SCAN+rVV10": 1.73, "rev-vdW-DF2": 1.62, "optB88-vdW": 1.71, "HSE06-D3(BJ)": 1.57, "ωB97M-V": 1.57, "spread": "0.16 eV (9%)"}, "vibrations": "calculated", "log10_prefactor_per_second_at_250_C": 12.2, "notes_on_the_results": {"doubts": ["A stretch of its way has no located saddle, and a higher one may lie there."]}}, "log10_rate_of_the_fastest_reaction_per_site_per_second": {"r²SCAN+rVV10": [-18.6, -14.5, -11.5], "rev-vdW-DF2": [-17.8, -13.6, -10.9], "optB88-vdW": [-13.9, -10.6, -8.3], "HSE06-D3(BJ)": [-18.7, -14.3, -11.4], "ωB97M-V": [-19.5, -15.1, -12.5], "spread": [5.6, 4.5, 4.2]}}}, "inhibitor_on_the_clean_surfaces": {"H-terminated Ge": {"cell": "1.28 nm², 80 atoms before the gas, 2×2 k-points and 510 eV", "whole_molecule": {"held_by": "no bond or hydrogen bond, going by distances", "shortest_distances_Å": {"its N to the face's H": 2.22}, "binding_energy_eV": {"r²SCAN+rVV10": -0.46, "rev-vdW-DF2": -0.44, "optB88-vdW": -0.61, "HSE06-D3(BJ)": -0.59, "ωB97M-V": -0.52, "spread": "0.17 eV (37%)"}, "vibrations": "calculated", "desorption": {"log10_rate_constant_per_second": {"r²SCAN+rVV10": [12.5, "at once", "at once"], "rev-vdW-DF2": [12.8, "at once", "at once"], "optB88-vdW": [10.8, 12.0, 12.8], "HSE06-D3(BJ)": [11.0, 12.2, 12.9], "ωB97M-V": [11.8, 12.8, "at once"], "spread": [2.0, null, null]}}}, "fastest_reaction_by_r²SCAN+rVV10_at_250_C": {"equation": "Ge–H* + SiMe₃(NMe₂) → Ge–SiMe₃* + HNMe₂", "sort": "exchange of its NMe₂ with the face's Ge–H", "lengths_at_its_top_Å": {"Ge–H, parting": 2.45, "H–N, forming": 1.02, "Si–Ge, forming": 2.81}, "barrier_eV": {"r²SCAN+rVV10": 0.83, "rev-vdW-DF2": 0.73, "optB88-vdW": 0.76, "HSE06-D3(BJ)": 0.79, "ωB97M-V": 0.94, "spread": "0.21 eV (25%)"}, "top_eV": {"r²SCAN+rVV10": 0.37, "rev-vdW-DF2": 0.29, "optB88-vdW": 0.15, "HSE06-D3(BJ)": 0.19, "ωB97M-V": 0.42, "spread": "0.27 eV (73%)"}, "reaction_energy_with_the_by_product_in_the_gas_eV": {"r²SCAN+rVV10": -0.09, "rev-vdW-DF2": -0.13, "optB88-vdW": -0.19, "HSE06-D3(BJ)": -0.34, "ωB97M-V": -0.1, "spread": "0.25 eV"}, "desorption_barrier_of_the_by_product_eV": {"r²SCAN+rVV10": 0.31, "rev-vdW-DF2": 0.29, "optB88-vdW": 0.39, "HSE06-D3(BJ)": 0.35, "ωB97M-V": 0.35, "spread": "0.10 eV (32%)"}, "vibrations": "calculated", "log10_prefactor_per_second_at_250_C": 11.0}, "log10_rate_of_the_fastest_reaction_per_site_per_second": {"r²SCAN+rVV10": [-8.0, -6.6, -5.7], "rev-vdW-DF2": [-7.1, -5.9, -5.0], "optB88-vdW": [-5.4, -4.5, -3.9], "HSE06-D3(BJ)": [-5.9, -4.9, -4.3], "ωB97M-V": [-8.6, -7.1, -6.1], "spread": [3.2, 2.6, 2.2]}, "other_reactions": [{"equation": "Ge–H* + SiMe₃(NMe₂) → Ge–NMe₂* + SiHMe₃", "r²SCAN+rVV10": {"reaction_energy_with_the_by_product_in_the_gas_eV": 0.35}}]}, "SiOCH": {"cell": "1.45 nm², 109 atoms before the gas, 1×1 k-points and 540 eV", "whole_molecule": {"held_by": "1 hydrogen bond between its N and the face's H", "shortest_distances_Å": {"its N to the face's H": 1.68}, "bader_charge_of_the_bound_molecule_e": 0.08, "binding_energy_eV": {"r²SCAN+rVV10": -0.84, "rev-vdW-DF2": -0.79, "optB88-vdW": -0.98, "HSE06-D3(BJ)": -0.88, "ωB97M-V": -0.82, "spread": "0.19 eV (23%)"}, "vibrations": "calculated", "desorption": {"log10_prefactor_per_second_at_250_C": 18.2, "log10_rate_constant_per_second": {"r²SCAN+rVV10": [9.3, 11.0, 12.2], "rev-vdW-DF2": [9.9, 11.5, 12.6], "optB88-vdW": [7.6, 9.7, 11.0], "HSE06-D3(BJ)": [8.8, 10.6, 11.8], "ωB97M-V": [9.5, 11.2, 12.3], "spread": [2.3, 1.8, 1.6]}}}, "fastest_reaction_by_r²SCAN+rVV10_at_250_C": {"equation": "O–H* + SiMe₃(NMe₂) → O–SiMe₃* + HNMe₂", "sort": "exchange of its NMe₂ with the face's O–H", "lengths_at_its_top_Å": {"O–H, parting": 1.65, "H–N, forming": 1.05, "Si–O, forming": 2.31}, "barrier_eV": {"r²SCAN+rVV10": 0.56, "rev-vdW-DF2": 0.52, "optB88-vdW": 0.49, "HSE06-D3(BJ)": 0.58, "ωB97M-V": 0.5, "spread": "0.09 eV (16%)"}, "top_eV": {"r²SCAN+rVV10": -0.28, "rev-vdW-DF2": -0.27, "optB88-vdW": -0.49, "HSE06-D3(BJ)": -0.3, "ωB97M-V": -0.32, "spread": "0.22 eV (79%)"}, "reaction_energy_with_the_by_product_in_the_gas_eV": {"r²SCAN+rVV10": -1.0, "rev-vdW-DF2": -0.93, "optB88-vdW": -1.06, "HSE06-D3(BJ)": -1.07, "ωB97M-V": -1.02, "spread": "0.14 eV (14%)"}, "desorption_barrier_of_the_by_product_eV": {"r²SCAN+rVV10": 0.41, "rev-vdW-DF2": 0.4, "optB88-vdW": 0.57, "HSE06-D3(BJ)": 0.46, "ωB97M-V": 0.45, "spread": "0.17 eV (41%)"}, "vibrations": "calculated", "log10_prefactor_per_second_at_250_C": 11.9}, "log10_rate_of_the_fastest_reaction_per_site_per_second": {"r²SCAN+rVV10": [0.6, 0.3, 0.0], "rev-vdW-DF2": [0.5, 0.2, 0.0], "optB88-vdW": [3.0, 2.2, 1.7], "HSE06-D3(BJ)": [0.8, 0.4, 0.2], "ωB97M-V": [1.1, 0.6, 0.4], "spread": [2.5, 2.0, 1.7]}}}, "inhibitor_layers": {"H-terminated Ge": {"form": "a layer of SiC₃H₉ from SiMe₃(NMe₂), held by Si–Ge bonds, in place of some of the face's H (SiMe₃(NMe₂) + H* → SiC₃H₉* + C₂H₇N)", "molecules_in_the_cell": 4, "molecules_per_nm2": 3.1, "height_Å": 4.2, "bonds_to_the_face": {"Si–Ge": {"for_each_molecule": 1.0, "mean_Å": 2.4}}, "share_of_the_face_hidden_from_above": 0.92, "widest_opening_from_above_Å": 1.2, "widest_opening_with_one_missing_Å": 4.1, "energy_of_adding_the_first_eV": {"r²SCAN+rVV10": -0.1, "rev-vdW-DF2": -0.12, "optB88-vdW": -0.19, "HSE06-D3(BJ)": -0.36, "ωB97M-V": -0.12, "spread": "0.26 eV (260%)"}, "notes_on_the_results": {"doubts": ["By r²SCAN+rVV10 this form wouldn't be taken up in 100 s at 100 Pa and then stay for a second, between 100 and 300 °C, so the layer may not form.", "At 200 °C, with the inhibitor at 100 Pa and what it gives off at 0.1 Pa, this layer's free energy is about 0.3 eV a cell above that of a layer of 2 molecules, by r²SCAN+rVV10 and a lone molecule's thermal terms. So it would fill only with more of the inhibitor, or less of that gas."]}}, "SiOCH": {"form": "a layer of SiC₃H₉ from SiMe₃(NMe₂), held by Si–O bonds, in place of some of the face's H (SiMe₃(NMe₂) + H* → SiC₃H₉* + C₂H₇N)", "doubts": ["Some of these results are doubtful; see the notes after them."], "molecules_in_the_cell": 1, "molecules_per_nm2": 0.7, "height_Å": 3.1, "bonds_to_the_face": {"Si–O": {"for_each_molecule": 1.0, "mean_Å": 1.65}}, "share_of_the_face_hidden_from_above": 0.2, "widest_opening_from_above_Å": 10.4, "face's_protons_left_in_the_cell": {"O–H": 1}, "energy_of_adding_the_first_eV": {"r²SCAN+rVV10": -1.0, "rev-vdW-DF2": -0.94, "optB88-vdW": -1.09, "HSE06-D3(BJ)": -1.1, "ωB97M-V": -1.03, "spread": "0.16 eV (16%)"}, "loss_by_H₂": {"equation": "C₃H₉Si* + H₂ → C₃H₁₀Si + H*", "top_eV": {"r²SCAN+rVV10": 2.55, "rev-vdW-DF2": 2.48, "optB88-vdW": 2.53, "HSE06-D3(BJ)": 2.57, "ωB97M-V": 2.67, "spread": "0.19 eV (7%)"}, "reaction_energy_with_the_by_product_in_the_gas_eV": {"r²SCAN+rVV10": 1.37, "rev-vdW-DF2": 1.31, "optB88-vdW": 1.5, "HSE06-D3(BJ)": 1.38, "ωB97M-V": 1.38, "spread": "0.19 eV (14%)"}, "vibrations": "calculated", "log10_rate_per_molecule_per_second": {"r²SCAN+rVV10": [-27.3, -21.4, -17.4], "rev-vdW-DF2": [-26.5, -20.7, -16.8], "optB88-vdW": [-27.1, -21.2, -17.2], "HSE06-D3(BJ)": [-27.5, -21.5, -17.5], "ωB97M-V": [-28.8, -22.6, -18.4], "spread": [2.3, 1.9, 1.6]}}, "notes_on_the_results": {"doubts": ["The layer that we call full hides 20% of the face, not counting the face's own groups, and has an opening 10.4 Å wide. One more molecule can be added, and only our criterion on its energy stops the layer there."]}}}, "precursor_on_a_full_layer": {"H-terminated Ge": "It wasn't calculated, since this layer isn't shown to stay at any of these temperatures, by any of the methods.", "SiOCH": {"cell": "1.45 nm², with 121 atoms in the slab and its layer, 1×1 k-points and a cutoff of 540 eV", "whole_molecule": {"held_by": "no bond or hydrogen bond, going by distances", "shortest_distances_Å": {"its C to the face's H": 2.61}, "height_of_its_Ru_above_the_undisturbed_layer's_highest_heavy_atom_Å": 0.3, "bader_charge_of_the_bound_molecule_e": 0.01, "binding_energy_eV": {"r²SCAN+rVV10": -0.72, "rev-vdW-DF2": -0.67, "optB88-vdW": -0.98, "HSE06-D3(BJ)": -0.82, "ωB97M-V": -0.82, "spread": "0.31 eV (43%)"}, "vibrations": "estimated", "desorption": {"log10_prefactor_per_second_at_250_C": 18.2, "log10_rate_constant_per_second": {"r²SCAN+rVV10": [10.9, 12.4, "at once"], "rev-vdW-DF2": [11.6, 12.9, "at once"], "optB88-vdW": [7.9, 9.9, 11.2], "HSE06-D3(BJ)": [9.7, 11.4, 12.5], "ωB97M-V": [9.7, 11.4, 12.5], "spread": [3.7, 3.0, null]}}}, "fastest_reaction_by_r²SCAN+rVV10_at_250_C": {"equation": "O–H* + Ru(EtCp)₂ → O–Ru(EtCp)* + EtCpH", "sort": "exchange of its EtCp with the face's O–H", "lengths_at_its_top_Å": {"O–H, parting": 1.26, "H–C, forming": 1.35, "Ru–O, forming": 2.14}, "barrier_eV": {"r²SCAN+rVV10": 2.51, "rev-vdW-DF2": 2.48, "optB88-vdW": 2.36, "HSE06-D3(BJ)": 2.73, "ωB97M-V": 2.84, "spread": "0.48 eV (19%)"}, "top_eV": {"r²SCAN+rVV10": 1.79, "rev-vdW-DF2": 1.81, "optB88-vdW": 1.38, "HSE06-D3(BJ)": 1.9, "ωB97M-V": 2.01, "spread": "0.63 eV (35%)"}, "reaction_energy_with_the_by_product_in_the_gas_eV": {"r²SCAN+rVV10": 2.46, "rev-vdW-DF2": 2.47, "optB88-vdW": 2.09, "HSE06-D3(BJ)": 2.47, "ωB97M-V": 2.47, "spread": "0.38 eV (15%)"}, "desorption_barrier_of_the_by_product_eV": {"r²SCAN+rVV10": 1.43, "rev-vdW-DF2": 1.43, "optB88-vdW": 1.5, "HSE06-D3(BJ)": 1.28, "ωB97M-V": 1.28, "spread": "0.22 eV (15%)"}, "vibrations": "estimated", "log10_prefactor_per_second_at_250_C": 12.8}, "log10_rate_of_the_fastest_reaction_per_site_per_second": {"r²SCAN+rVV10": [-24.7, -19.2, -15.8], "rev-vdW-DF2": [-24.7, -19.3, -16.0], "optB88-vdW": [-20.2, -15.6, -12.7], "HSE06-D3(BJ)": [-24.8, -19.7, -16.6], "ωB97M-V": [-25.2, -20.5, -17.4], "spread": [5.0, 4.9, 4.7]}}}, "precursor_on_a_layer_with_one_molecule_missing": {"H-terminated Ge": "It wasn't calculated, since this layer isn't shown to stay at any of these temperatures, by any of the methods.", "SiOCH": "The cell holds one molecule, so this is the clean surface."}, "comparison": {"about": "These are calculated steps on ideal slabs, and no forecast of whether or where a film grows, even where the methods agree. A rule that we built on such steps called 22 of 50 published cases of selective deposition rightly (44%), where always saying “no selectivity” gets 25. What follows comes from the same states as the rates above. The precursor's uptake is how often an empty site gains it for at least a second. Where the bound molecule stays that long, every collision is assumed to count, less any that a calculated saddle before that state turns back. Otherwise it's the collisions times the chance of its likeliest reaction that leaves its central atom there. It has a range where a product can fall back or carry that atom off, or where the whole molecule, if it ignored its neighbours, would fill most sites but leaves within a second, as the further step that uses that state up takes a second or no time. Where r²SCAN+rVV10 has a by-product leave within that second, its calculated exit is the further step, and gives no range. By our own criterion the inhibitor stays where a lone molecule takes the layer's form within 100 s at 100 Pa, and then can't return to the gas within a second. A form that loses an H to a metal, or an acidic one to a bare metallic nitride's N or a metal's adsorbed O (whose hop to the metal is assumed), stays instead unless it's over 0.2 eV uphill in free energy, with that H adsorbed or gone as H₂ at 0.1 Pa, and always where we lack the H's energy. The layer is then taken to be complete, unless heat removes one of its molecules, or takes one over the top of a scission on a metal (other than a β hydrogen's), within a second, which may only thin it, and the precursor then has no rate. Nor has it where a form that wouldn't last crosses such a top, or loses one of two fragments other than H, sooner than it returns to the gas. Otherwise, where no form stays the surface is taken to be clean, though a few molecules may still break there, and where only another form does, whose layer wasn't calculated, the precursor has no rate. A layer is full by our own cut-off on what a further molecule gains, and a missing molecule's site is as it was before the inhibitor came. Further bonds, cross-links and reactions of a molecule's leftover ligands are left out, and only a few sorts of loss were searched. A form that has given off a by-product is assumed not to return, though on a hydroxylated oxide it might, by taking a neighbouring OH's proton.", "the_inhibitor's_fate": {"H-terminated Ge": {"r²SCAN+rVV10": ["reacts too slowly to stay", "reacts too slowly to stay", "reacts too slowly to stay"], "rev-vdW-DF2": ["reacts too slowly to stay", "reacts too slowly to stay", "reacts too slowly to stay"], "optB88-vdW": ["reacts too slowly to stay", "reacts too slowly to stay", "reacts too slowly to stay"], "HSE06-D3(BJ)": ["reacts too slowly to stay", "reacts too slowly to stay", "reacts too slowly to stay"], "ωB97M-V": ["reacts too slowly to stay", "reacts too slowly to stay", "reacts too slowly to stay"]}, "SiOCH": {"note": "These leave out its decomposition, which has no calculated rate.", "r²SCAN+rVV10": ["stays", "stays", "stays"], "rev-vdW-DF2": ["stays", "stays", "stays"], "optB88-vdW": ["stays", "stays", "stays"], "HSE06-D3(BJ)": ["stays", "stays", "stays"], "ωB97M-V": ["stays", "stays", "stays"]}}, "log10_of_the_precursor's_uptake_on_H-terminated Ge_over_that_on_SiOCH": {"without the inhibitor": {"r²SCAN+rVV10": ["2.1 to 6.0", 4.5, 3.2], "rev-vdW-DF2": ["3.2 to 6.1", 4.3, 3.1], "optB88-vdW": ["1.4 to 5.1", 3.8, 2.7], "HSE06-D3(BJ)": ["2.8 to 6.1", 4.3, 3.2], "spread": [1.8, 0.7, 0.5]}}, "at_250_C": {"the inhibitor": "By r²SCAN+rVV10, on H-terminated Ge the inhibitor reacts too slowly to stay, and on SiOCH it stays. On SiOCH one more molecule would still lower the free energy, by about 0.4 eV, so a real layer may be denser, and may block better. On SiOCH the layer that we call full hides only 20% of the face, not counting any groups of the face's own. On SiOCH no rate is given for the layer's loss by heat.", "without the inhibitor": "By r²SCAN+rVV10, on H-terminated Ge the precursor is taken up by reacting (Ge–H* + Ru(EtCp)₂ → Ge–Ru(EtCp)* + EtCpH (one of its paths)), at under 10^-10 s⁻¹. On H-terminated Ge part of that reaction's way has no calculated top, so the rate may be too high. On H-terminated Ge every H is taken to stay, but some may leave as H₂ at this temperature, and the uptake at the freed atoms, which is left out, could be far faster and so overturn any lead of the other face's. On SiOCH the precursor is taken up by reacting (O–H* + Ru(EtCp)₂ → O–Ru(EtCp)* + EtCpH), at under 10^-10 s⁻¹. On SiOCH part of that reaction's way has no calculated top, so the rate may be too high. Its calculated uptake is at least tenfold faster on H-terminated Ge by all 4 methods. It's under 10^-4 s⁻¹ on both by all 4 methods."}}, "run_times": {"about": "Measured hours of all the calculations that this pair draws on, most of which other records share. A card is a GPU.", "programs": ["dft", "dft", "PET-MAD-S 1.6.0", "dft-python", "simple-dftd3 1.7"], "r²SCAN+rVV10": {"core_hours": 959.93, "card_hours": 0.04}, "rev-vdW-DF2": {"core_hours": 47.23}, "optB88-vdW": {"core_hours": 46.89}, "HSE06-D3(BJ)": {"core_hours": 216.36, "card_hours": 0.16}, "ωB97M-V": {"core_hours": 405.9, "card_hours": 0.33}, "searches, and other runs": {"core_hours": 429.4, "card_hours": 0.36}}}